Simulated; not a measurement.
{"title": "Selective deposition: a molecule's loss from a full layer of Et₂S [diethyl sulfide] on bare W(110), by H₂O [water]", "notation": "A star marks what is bound to the surface. Where an atom or a bond is called the face's, it may be the layer's.", "scope": "Only a few sorts of loss were searched, and “the by-product” is whatever leaves the layer. The co-reactant has to react within the layer. Any that splits elsewhere on the metal and diffuses in is left out. No other isomer of what leaves was searched.", "series": [{"series": "Selective deposition: a molecule's loss from a layer of Et₂S [diethyl sulfide] on each surface, by H₂O [water]", "what_changes": "the surface"}, {"series": "Selective deposition: a molecule's loss from a layer of each inhibitor on bare W(110), by H₂O [water]", "what_changes": "the inhibitor"}, {"series": "Selective deposition: a molecule's loss from a layer of Et₂S [diethyl sulfide] on bare W(110), by each co-reactant", "what_changes": "the co-reactant"}], "method": {"slab": "The slab was cut from the bulk crystal, with 4 atomic layers. The lowest 2 are held at the bulk's places. Its pattern was then repeated in a wider cell. It carries a layer of C₂H₅S and C₂H₅ from Et₂S, held by S–W bonds (Et₂S → C₂H₅S* + C₂H₅*), with 4 in the cell, or 2.7 per nm². Learned potentials proposed that packing, and it's full by our own criterion. For each sort of loss up to three molecules were tried, from the half that the potential finds better held (or the nearest pairs, for a disulfide), and the easiest is given. A weaker one may go sooner, and the last ones later. For this record DFT relaxed all but the 42 held atoms of the slab's 144 (W₈₄C₁₆H₄₀S₄), in a periodic cell of 12.94 by 12.94 Å at 118° (1.48 nm²) that is 27.5 Å high.", "dft": "Plane-wave PAW DFT, with a cutoff of 540 eV (around which the plane waves fade out), a 2×2 mesh of k-points shifted from Γ by 0.5 and 0.5 of a step, Gaussian smearing of 0.2 eV and a dipole correction. Each gas is one molecule in a box, at the same cutoff. Structures were converged on r²SCAN+rVV10's own forces, to 0.03 eV/Å unless a doubt says otherwise, by our optimiser, in which a learned potential only chooses the next point. Each energy is then a single point with a search for lower electronic states, magnetic ones included. The values in optB88-vdW, rev-vdW-DF2 and RPBE are such single points on r²SCAN+rVV10's structures, and not those methods' own minima or saddles. RPBE has no dispersion term, so can put a state that dispersion binds, as it does a large adsorbed molecule, far too high.", "search_for_poses": "The bound state is the lowest unreacted one that the searches for reactions met, so only places near the reacting sites were tried.", "search_for_reactions": "The sorts of reaction were chosen by rule, from the molecule's groups and the face's sites. Each was searched with the potential PET-MAD (PET-MAD-S 1.6, learned from r²SCAN without spin), with D3(BJ) added, from many docked starts at a few sites of each kind, by climbing from half-made bonds and by driving them. DFT followed the likeliest paths of the likeliest sorts, going by their tops and by how firmly their products are held. A product is its own path's, and a lower one may lie at another site. A saddle has a negative curvature in DFT, and was followed down on both sides. No barrier was searched for between the gas, the bound state and a path's own start. A lower path, or another reaction altogether, may exist.", "warnings": "The optimiser's points go through the program's interface for dynamics, which can warn of a trajectory's energy whenever the search jumps to an unrelated structure. A real change of electronic state at a given structure shows against its single point, and is then listed as a doubt.", "states": "All of these are r²SCAN+rVV10's, unless a key names another method. An atom's number is its place in the cell, and a bonded neighbour is any atom within about 1.3 times the sum of the covalent radii, which at a saddle can be a mere contact. Energies count from the surface before the step, with any arriving gas far away. An imaginary wavenumber is from DFT's curvature along a direction that the optimiser's model gave, so its size is a lower limit. Where a molecule has no bound empty level, its LUMO is a state of its box. A d band's centre is taken from 10 eV below the Fermi level to 5 eV above. The dipole is the whole cell's, and is positive where its positive end is on top. Lists of vibrations hold the other atoms still, and so can give a smaller imaginary one. Positions are those of the molecule and the atoms that hold it, with the vacuum along +z."}, "known_errors": ["This method's transition states missed our check against measurements: r²SCAN+rVV10 put 18 of 19, mostly of small molecules on silicon and metals, lower against the gas than experiments do, and was off by 0.38 eV on average (76% of their mean size, or 3.7 decades in a rate at 250 °C), and rev-vdW-DF2 by 0.30 eV (59%). A second check judged r²SCAN+rVV10's mean errors by pass marks that we fixed beforehand. Its measurements are mostly of small molecules, and its desorptions mostly of weakly bound ones, near 200 K. The 55 free-energy barriers to desorption from metals were 22% off, mostly too high, which passes, but is no better than guessing one value for all (rev-vdW-DF2 was 30% off, mostly too low, and misses). Without Au and Ag r²SCAN+rVV10's error is 32%, which would miss. The 31 on bare oxides and graphite were 18% off, which passes (rev-vdW-DF2 was 29% off, and misses). The 20 prefactors of desorption were 1.5 decades off, mostly too high, which only just passes, but is no better than guessing one value for all. The 16 free-energy barriers to a first reaction on metals were 26% off, mostly too low, which misses (rev-vdW-DF2 was 26% off, mostly too low, and misses). The 14 free-energy barriers to a layer's decomposition on metals were 51% off, mostly too high, which misses, and is no better than guessing one value for all (rev-vdW-DF2 was 50% off, and misses). The worst was four times too high, in a perfect layer that left its fragments no free site, and 3 more layers gave no value. The 10 chances that a precursor reacts at a collision were 4.2 decades off, too high in 8, which misses, and is no better than guessing one value for all (rev-vdW-DF2 was 4.0 decades off, too high in 8, and misses). About half of those references are our estimates from the dose that saturates a face, whereas the calculation is for its best site. The 12 chances that H₂ or CH₄ reacts at a collision with a metal were 1.6 decades off, too high in 12, which passes (rev-vdW-DF2 was 1.0 decades off, too high in 10, and passes). The 43 full layers' densities were 27% off, which misses. On metals the outcome was right for 42 of 43 molecules that react on heating, and 18 of 27 that leave whole, which misses. Another 5 of its slowest cases hadn't ended. No rate was checked for a precursor of Mo, Ru or Hf, on a native oxide, or for any precursor on a layer.", "Outside the rates, energies are electronic ones, extrapolated to no smearing, with no zero-point, thermal or entropy terms and no spin–orbit coupling. They hold for this slab and coverage, and the slab's size wasn't varied for this case.", "The layer is one small, perfect patch, and its neighbours' rearranging adds noise to every energy. A molecule beside a gap, a step or an earlier loss may go much sooner. One that has made further bonds to the face or to its neighbours, which this layer leaves out, may go much later.", "These are calculated steps on ideal slabs, and no forecast of whether or where a film grows, even where the methods agree. A rule that we built on such steps called 22 of 50 published cases of selective deposition rightly (44%), where always saying “no selectivity” gets 25."], "doubts": ["Some of these results are doubtful; see the notes after them."], "binding": {"reference": "The binding counts from another form of the surface, 0.04 eV below the prepared one in r²SCAN+rVV10, which was met in this search, so that the surface's own rearrangement isn't taken for binding. “The surface alone” below is that form, whose levels and dipole can differ from the prepared one's.", "value": {"quantity": "adsorption energy, which is negative where it binds. With its sign turned it's the barrier to desorption, if none lies in the way of adsorption", "eV": {"r²SCAN+rVV10": -0.4, "optB88-vdW": -0.34, "rev-vdW-DF2": -0.3, "RPBE": 0.17}, "agreement": "The slab's 3 methods with dispersion agree on the sign, and span 0.10 eV, or 25% of r²SCAN+rVV10's value. RPBE, without dispersion, has the opposite sign to r²SCAN+rVV10."}, "held_by": "no bond or hydrogen bond, going by distances", "shortest_distances_Å": {"its H to the face's W": 2.96}, "states": {"the surface alone": {"bonded_neighbours_Å": {"W73": "S100 2.45, 10 W at 2.64 to 3.21", "C93": "H95 1.09, H97 1.09, H96 1.10, C94 1.53"}, "bader_charges_e": {"W73": 0.19, "C93": 0.03}, "work_function_eV": 2.76, "d_band_centres_from_the_fermi_level_eV": {"W73": -0.31}, "dipole_e_Å": 1.88}, "the free molecule": {"bonded_neighbours_Å": {"O145": "H146 0.96, H147 0.96", "H146": "O145 0.96", "H147": "O145 0.96"}, "bader_charges_e": {"O145": -1.13, "H146": 0.57, "H147": 0.57}, "homo_lumo_gap_eV": {"r²SCAN+rVV10": 7.22}}, "the bound molecule": {"bonded_neighbours_Å": {"W73": "S100 2.45, 10 W at 2.64 to 3.21", "C93": "H95 1.09, H97 1.09, H96 1.10, C94 1.53", "O145": "H146 0.96, H147 0.98", "H146": "O145 0.96", "H147": "O145 0.98"}, "bader_charges_e": {"W73": 0.17, "C93": 0.01, "O145": -1.18, "H146": 0.56, "H147": 0.56, "sum over the atoms from the gas": -0.06}, "work_function_eV": 2.94, "dipole_e_Å": 1.73}}, "vibrations": {"method": "r²SCAN+rVV10, harmonic, with imaginary wavenumbers written as negative", "moving_atoms": "H2O", "zero_point_energy_less_the_reactants_eV": 0.06, "wavenumbers_per_cm": [3818, 3467, 1627, 456, 340, 281, 143, 124, 105]}, "positions_Å": "W73 -5.39 3.33 12.71; C93 -4.96 8.02 15.71; C94 -5.92 7.50 14.64; H95 -3.92 7.75 15.49; H96 -5.22 7.63 16.71; H97 -4.99 9.11 15.77; O145 -4.76 4.64 16.31; H146 -4.72 5.60 16.31; H147 -4.67 4.41 15.36"}, "reactions": [{"sort": "the group's replacement by the co-reactant", "equation": "C₂H₅S* + H₂O → C₂H₆S + OH*", "reacting_bonds": {"where_the_path's_search_began": "at a W atom bonded to one S and ten W, for the second molecule that was tried", "bonds_to_form": ["H146–S100"], "bonds_to_break": ["O145–H146"], "pairs_that_the_search_drew_together": ["O145–W68"], "bonds_free_to_break_or_stay": ["S100–W68", "S100–W72", "S100–W73"]}, "outcome": "One saddle was found on the path. The product has a lower form, which a learned potential found and DFT relaxed, and the way to it wasn't calculated.", "reference": "Its energies count from another form of the surface, 0.04 eV below the prepared one in r²SCAN+rVV10.", "values": [{"quantity": "barrier, from the bound molecule to the highest saddle", "eV": {"r²SCAN+rVV10": 0.72, "optB88-vdW": 0.67, "rev-vdW-DF2": 0.67, "RPBE": 0.92}, "agreement": "The slab's 3 methods with dispersion span 0.05 eV, or 7% of r²SCAN+rVV10's value."}, {"quantity": "energy of the highest saddle, from the reactants apart", "eV": {"r²SCAN+rVV10": 0.32, "optB88-vdW": 0.33, "rev-vdW-DF2": 0.37, "RPBE": 1.09}, "agreement": "The slab's 3 methods with dispersion agree on the sign, and span 0.05 eV, or 16% of r²SCAN+rVV10's value. RPBE, without dispersion, has the same sign as r²SCAN+rVV10."}, {"quantity": "reaction energy with all the products on the surface, from the reactants apart", "eV": {"r²SCAN+rVV10": 0.02, "optB88-vdW": 0.05, "rev-vdW-DF2": 0.11, "RPBE": 0.83}, "agreement": "The slab's 3 methods with dispersion agree on the sign, and span 0.09 eV."}, {"quantity": "reaction energy with the by-product in the gas, from the reactants apart", "eV": {"r²SCAN+rVV10": 1.75, "optB88-vdW": 1.58, "rev-vdW-DF2": 1.64, "RPBE": 1.06}, "agreement": "The slab's 3 methods with dispersion agree on the sign, and span 0.17 eV, or 10% of r²SCAN+rVV10's value. RPBE, without dispersion, has the same sign as r²SCAN+rVV10."}, {"quantity": "the same, with the product in its settled form", "eV": {"r²SCAN+rVV10": 1.4, "optB88-vdW": 1.23, "rev-vdW-DF2": 1.27, "RPBE": 0.68}, "agreement": "The slab's 3 methods with dispersion agree on the sign, and span 0.17 eV, or 12% of r²SCAN+rVV10's value. RPBE, without dispersion, has the same sign as r²SCAN+rVV10."}, {"quantity": "desorption energy of the by-product, which includes the surface's relaxation afterwards, with no barrier searched for", "eV": {"r²SCAN+rVV10": 1.73, "optB88-vdW": 1.52, "rev-vdW-DF2": 1.54, "RPBE": 0.22}, "agreement": "The slab's 3 methods with dispersion agree on the sign, and span 0.21 eV, or 12% of r²SCAN+rVV10's value. RPBE, without dispersion, has the same sign as r²SCAN+rVV10."}], "states": [{"state": "the path's start", "is": "a minimum", "energy_eV": -0.32, "lengths_Å": {"H146–S100": 1.94, "O145–H146": 1.0, "O145–W68": 2.29, "S100–W68": 3.35, "S100–W72": 2.45, "S100–W73": 2.48}}, {"state": "the saddle", "is": "a saddle", "energy_eV": 0.32, "lengths_Å": {"H146–S100": 1.53, "O145–H146": 1.34, "O145–W68": 2.18, "S100–W68": 3.22, "S100–W72": 2.48, "S100–W73": 2.47}, "angles_deg": {"O145–H146–S100": 146, "W68–S100–H146": 56, "W72–S100–H146": 121, "W73–S100–H146": 90}, "imaginary_wavenumber_per_cm": 875, "bonded_neighbours_Å": {"W68": "O145 2.18, 10 W at 2.61 to 3.16", "W72": "S100 2.48, 10 W at 2.65 to 3.25", "W73": "S100 2.47, 10 W at 2.61 to 3.18", "S100": "H146 1.53, C101 1.85, W73 2.47, W72 2.48", "O145": "H147 0.97, W68 2.18, W69 2.35", "H146": "S100 1.53"}, "bader_charges_e": {"W68": 0.24, "W72": 0.16, "W73": 0.17, "S100": -0.54, "O145": -1.21, "H146": 0.38}, "work_function_eV": 2.66, "dipole_e_Å": 1.96, "other_bonds_since_the_reactants": "W69–O145 formed"}, {"state": "the path's end", "is": "a minimum", "energy_eV": 0.02, "lengths_Å": {"H146–S100": 1.37, "O145–H146": 2.29, "O145–W68": 2.12, "S100–W68": 3.28, "S100–W72": 2.42, "S100–W73": 2.42}, "bonded_neighbours_Å": {"W68": "O145 2.12, 10 W at 2.63 to 3.18", "W72": "S100 2.42, 10 W at 2.65 to 3.23", "W73": "S100 2.42, 10 W at 2.62 to 3.19", "S100": "H146 1.37, C101 1.85, W72 2.42, W73 2.42", "O145": "H147 0.96, W68 2.12, W69 2.20", "H146": "S100 1.37"}, "bader_charges_e": {"W68": 0.3, "W72": 0.16, "W73": 0.17, "S100": -0.27, "O145": -1.22, "H146": -0.01}, "work_function_eV": 2.65, "dipole_e_Å": 1.97, "other_bonds_since_the_reactants": "W69–O145 formed"}, {"state": "the surface after the step", "is": "a minimum", "lengths_Å": {"O145–W68": 2.1}, "bonded_neighbours_Å": {"W68": "O145 2.10, 10 W at 2.66 to 3.21", "W72": "10 W at 2.62 to 3.21", "W73": "10 W at 2.64 to 3.16", "O145": "H147 0.97, W68 2.10, W69 2.20"}, "bader_charges_e": {"W68": 0.29, "W72": -0.04, "W73": -0.01, "O145": -1.21}, "work_function_eV": 2.86, "dipole_e_Å": 1.79, "other_bonds_since_the_reactants": "W69–O145 formed"}, {"state": "the leaving gas", "is": "a molecule of C₂H₆S", "lengths_Å": {"H146–S100": 1.34}, "bonded_neighbours_Å": {"S100": "H146 1.34, C101 1.82", "H146": "S100 1.34"}, "bader_charges_e": {"S100": 0.0, "H146": -0.06}, "homo_lumo_gap_eV": {"r²SCAN+rVV10": 5.41}}, {"state": "the settled product", "bonded_neighbours_Å": {"W68": "O145 2.17, 10 W at 2.71 to 3.19", "W72": "10 W at 2.60 to 3.19", "W73": "O145 2.14, 10 W at 2.66 to 3.23", "O145": "H147 0.97, W73 2.14, W68 2.17"}, "bader_charges_e": {"W68": 0.27, "W72": -0.07, "W73": 0.27, "O145": -1.22}, "work_function_eV": 2.9, "dipole_e_Å": 1.76}], "vibrations_at_its_top": {"method": "r²SCAN+rVV10, harmonic, with imaginary wavenumbers written as negative", "moving_atoms": "C2H8OS", "zero_point_energy_less_the_reactants_eV": -0.03, "wavenumbers_per_cm": [3711, 3087, 3076, 3066, 3010, 2998, 2666, 1484, 1476, 1443, 1396, 1381, 1252, 1241, 1071, 1068, 1039, 1001, 984, 973, 809, 769, 614, 588, 479, 411, 386, 297, 232, 214, 181, 169, 117, 93, 87, -885]}, "positions_Å": {"the saddle": "W68 4.94 2.18 12.61; W69 4.85 4.86 12.77; W72 7.65 0.55 12.66; W73 7.62 3.32 12.66; S100 7.38 1.94 14.69; C101 8.52 2.31 16.10; C102 8.12 3.61 16.77; H103 9.52 2.36 15.66; H104 8.47 1.46 16.78; H105 8.80 3.86 17.58; H106 8.13 4.42 16.03; H107 7.11 3.54 17.19; O145 4.99 3.27 14.49; H146 6.06 2.64 15.01; H147 4.15 3.12 14.95", "the surface after the step": "W68 5.01 2.16 12.67; W69 4.86 4.86 12.77; W72 7.69 0.56 12.58; W73 7.58 3.31 12.60; O145 5.16 3.38 14.37; H147 4.39 3.23 14.93"}}], "notes_on_the_results": {"doubts": ["The layer is crowded, in that its weakest molecule gains 1.0 eV less than a lone one in r²SCAN+rVV10. Any one molecule's loss can relieve that, so a fast loss may only thin the layer."]}, "run_times": ["r²SCAN+rVV10 relaxation, with the learned potential PET-MAD choosing the steps, 8 runs (138 to 147 atoms): 155 to 994 s each on 16 vCPUs (AMD EPYC, Intel Xeon).", "r²SCAN+rVV10 single point, with a search for lower electronic states, 11 runs (138 to 147 atoms): 948 to 3,888 s each on 16 vCPUs (AMD EPYC, Intel Xeon).", "r²SCAN+rVV10 relaxation of a molecule in the DFT code, with the learned potential PET-MAD choosing the steps, 2 runs (3 to 9 atoms): 14 to 63 s each on 8 vCPUs (AMD EPYC, Intel Xeon).", "r²SCAN+rVV10 single point of a molecule in the DFT code, with a search for lower electronic states, 2 runs (3 to 9 atoms): 15 to 81 s each on 8 vCPUs (AMD EPYC, Intel Xeon).", "search for the step's paths with the learned potential PET-MAD and D3(BJ) (147 atoms): 3,978 s on 32 vCPUs (Intel Xeon).", "r²SCAN+rVV10 search for saddles and their ends in the DFT code, with the learned potential PET-MAD choosing the steps (147 atoms): 4,860 s on 16 vCPUs (Intel Xeon).", "anneals by molecular dynamics, and relaxations with a learned potential, and not DFT (138 atoms): 52 s on one shared H100.", "rev-vdW-DF2 single point, with a search for lower electronic states, 2 runs (138 to 144 atoms): 610 to 1,189 s each on 16 vCPUs (AMD EPYC, Intel Xeon).", "optB88-vdW single point, with a search for lower electronic states, 2 runs (138 to 144 atoms): 478 to 594 s each on 16 vCPUs (AMD EPYC).", "RPBE single point, with a search for lower electronic states, 2 runs (138 to 144 atoms): 1,404 to 1,409 s each on 16 vCPUs (Intel Xeon).", "rev-vdW-DF2 single point of a molecule in the DFT code, with a search for lower electronic states, 2 runs (3 to 9 atoms): 9 to 16 s each on 8 vCPUs (AMD EPYC).", "optB88-vdW single point of a molecule in the DFT code, with a search for lower electronic states, 2 runs (3 to 9 atoms): 16 s each on 8 vCPUs (AMD EPYC).", "RPBE single point of a molecule in the DFT code, with a search for lower electronic states, 2 runs (3 to 9 atoms): 6 to 9 s each on 8 vCPUs (AMD EPYC).", "rev-vdW-DF2 single points on 4 structures in the DFT code, with a search for lower electronic states (147 atoms): 2,417 s on 16 vCPUs (Intel Xeon).", "optB88-vdW single points on 4 structures in the DFT code, with a search for lower electronic states (147 atoms): 5,594 s on 16 vCPUs (Intel Xeon).", "RPBE single points on 4 structures in the DFT code, with a search for lower electronic states (147 atoms): 5,527 s on 16 vCPUs (Intel Xeon).", "r²SCAN+rVV10 force constants by finite differences in the DFT code, 5 runs (138 to 147 atoms): 1,034 to 9,781 s each on 16 vCPUs (AMD EPYC, Intel Xeon).", "r²SCAN+rVV10 force constants by finite differences in the DFT code, 2 runs (3 to 9 atoms): 57 to 182 s each on 8 vCPUs (AMD EPYC)."]}